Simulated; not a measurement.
{"formula": "Mg3Ga2", "space_group": "P4/mbm", "property": "optical response and colour of a metal", "method": {"name": "r²SCAN", "program": "dft", "known_error": "In our tests on 21 metals, its reflectance near 633 nm missed the measured one by 4 percentage points in the median, but by 19 to 28 in copper, TiN and AuAl₂, and in an earlier test by 38 in VN."}, "notes": ["The spectrum is that of independent particles, without local fields or spin–orbit coupling. The free electrons' damping isn't calculated, but taken as 0.1 eV. The transitions between bands are smeared by 0.1 eV, and their lifetimes, which would smooth peaks and dips, are left out.", "A reflectance is a flat surface's at normal incidence, and the colour is that of its mirror reflection in daylight. They and ε are means over polarisations. The film is free-standing and has that mean ε, and the sunlight is AM1.5G. The sphere is far smaller than the wavelength, and a value for a range is a mean over photon energy. The dip is the lowest clear local minimum from 390 to 750 nm, and its place is only rough.", "The lowest plasmon is taken as the first energy at which ε₁ rises through zero with an ε₂ under 2, or under 5 if that zero is sharp. The strongest peak of energy loss can lie far higher. Over 8 eV ε₁ often grazes zero, so the plasmon can be many eV wide, and another zero could have counted. Its energy hasn't been tested against measurement."], "values": {"unscreened_plasma_energy_of_free_electrons_eV": 6.98, "least_unscreened_plasma_energy_over_polarisations_eV": 5.51, "polarisation_of_plasmon_and_onset": "along c", "lowest_plasmon_eV": 12.8, "interband_onset_eV": null, "reflectance_percent": {"450 nm": 73, "550 nm": 76, "633 nm": 82, "650 nm": 82}, "permittivity_at_633_nm": {"ε1": -26, "ε2": 27}, "dip_in_reflectance": {"wavelength_nm": 460, "reflectance_percent": 73}, "interband_ε2": {"0.5 eV": 71, "0.75 eV": 39, "1 eV": 25, "1.25 eV": 48, "1.5 eV": 43, "2 eV": 24, "3 eV": 11, "5 eV": 2.4}, "plasmonic_quality_−ε1/ε2_at_633_nm": 0.99, "colour_CIELAB": {"L*": 91, "a*": 2, "b*": 3, "C*": 4}, "sunlight_absorbed_by_an_opaque_piece_percent": 21, "daylight_through_a_10_nm_film_percent": 16, "width_of_hyperbolic_range_eV": 0.0, "absorption_of_a_small_sphere_in_water_um2_per_um3": {"400 to 700 nm": 9.9, "700 to 1350 nm": 1.9}, "mean_interband_ε2_from_800_to_2500_nm": 42}, "structure": {"cell": {"a": 7.327, "c": 3.696}, "sites": [["Mg", "2a", 0, 0, 0], ["Mg", "4h", 0.1741, 0.6741, 0.5], ["Ga", "4g", 0.3749, 0.8749, 0]], "relaxed_in": "r²SCAN", "starting_structure": "a calculated one from the Alexandria database"}, "ground_state": {"method": "r²SCAN", "program": "dft", "energy_above_hull_meV_per_atom": 37, "magnetic_order": "none"}, "notes_on_the_results": {"notes": ["The free electrons' plasma energy is 6.98 eV (5.5 across c and 9.2 along c). The plasmon is given for light polarised along c, where the crystal conducts best. With the transitions between bands, the lowest plasmon lies at 12.80 eV, where that polarisation's ε₁ rises through zero and ε₂, with the free electrons' part, is 0.10.", "Up to 8 eV, the mean ε₂ of the transitions between bands has a local peak of 48 at 1.4 eV. For light polarised along c, the ε₂ of the transitions between bands is already over 1 at 0.3 eV, the lowest energy that is looked at, so no onset is given. A clear window, in which it stays under 1 just above the plasmon, is looked for only where the plasmon lies under 5 eV.", "At 633 nm, by axis, ε is −30 + 37i across c and −20 + 5.2i along c. Depending on the polarisation, it reflects 78% across c and 90% along c, a contrast of 12 points.", "The absorption of a small sphere of it in water has no strong, clear peak between 0.5 and 5 eV, but rises to 107 μm² per μm³ by 5 eV. The sphere's plasmon needs ε₁ near −3.5 and a small ε₂.", "From 1.01 eV to 1.32 eV, ε₁ is negative for one polarisation and positive for another. But to count as hyperbolic it has to be larger in size than ε₂ in both, and no such range is 0.05 eV wide. Within that stretch it comes nearest at 1.12 eV, where ε is 18 + 46i across c and −74 + 16i along c."]}, "run_times": {"this_property": ["r²SCAN single point with independent-particle optics (10 atoms, 300 k-points, 150-point k-mesh for the optics, 117 bands, k·p interpolation between the k-points): 65 s on 4 vCPUs (AMD EPYC)."]}}